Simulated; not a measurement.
{"formula": "Lu2Co7", "space_group": "R-3m", "property": "Bader charges", "method": {"name": "r²SCAN, with Bader's analysis of the density", "program": "our DFT code", "known_error": "In our tests on over 100 crystals, our DFT code's and VASP's mean charges of an element differed by 0.01 e in the median, and by about 0.3 e at most, in perchlorates, where our DFT code's match a calculation with all the electrons."}, "notes": ["Sites are numbered by element in the order of the structure's list, and are given only where an element's atoms differ by 0.05 e or more.", "A Bader charge is not an oxidation state: in a salt it's usually smaller, and in an alloy it also counts how the atoms share the space.", "Our own script averages the atoms' charges, and gives any maximum of the density on a bond between two like atoms of a non-metal or metalloid to those atoms.", "Electrons between the atoms, as in an electride, count as an atom's unless the density has a maximum there.", "The remaining notes are on the crystal's structure and ground state.", "r²SCAN puts the magnetic metals Cr, Fe and Co too low in energy beside many of their compounds, so one that has been made can seem unstable, most of all where that element is among its competing phases.", "r²SCAN can give a metal moments that are too large, or that the real one lacks, and can choose the wrong order."], "structure": {"cell": {"a": 4.921, "c": 35.57}, "sites": [["Lu", "6c", 0, 0, 0.3504], ["Lu", "6c", 0, 0, 0.4473], ["Co", "3a", 0, 0, 0], ["Co", "6c", 0, 0, 0.1126], ["Co", "6c", 0, 0, 0.2224], ["Co", "9d", 0.5, 0, 0.5], ["Co", "18h", 0.1683, 0.8317, 0.7238]], "relaxed_in": "r²SCAN", "starting_structure": "a calculated one from the Materials Project"}, "values": {"mean_charges_e": {"Lu": 1.53, "Co": -0.44}, "charges_of_unlike_sites_e": {"Lu1": 1.43, "Lu2": 1.62, "Co1": -0.67, "Co2": -0.35, "Co3": -0.36, "Co4": -0.32, "Co5": -0.51}, "mean_basin_volumes_Å3": {"Lu": 13.9, "Co": 13.8}}, "ground_state": {"method": "r²SCAN", "program": "our DFT code", "energy_above_hull_meV_per_atom": 22, "magnetic_order": "ferromagnetic"}, "run_times": {"this_property": ["Our DFT code, r²SCAN single point with Bader charges (18 atoms, 432 k-points, spin-polarised): 86 s on 16 vCPUs (AMD EPYC)."]}}